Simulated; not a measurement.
{"material": "amorphous SiO₂/largely crystalline HfO₂ with an oxide layer of 75% Lu and 25% Be", "family": "dipole layers between amorphous silica and largely crystalline hafnia", "design": {"dopant": "Lu", "codopant": "Be", "share": 25}, "added_cations_1e14_per_cm2": {"Be": 1.81, "Lu": 5.44}, "method": "Learned potentials made this structure. NEP89 quenched the two films, and PET-MAD relaxed them, and then, with every mass set to 25 u, melted the middle of the stack at 5000 K, held it at 3200 K for 4.5 ps, cooled it to 1400 K in 9 ps and then to 100 K, and relaxed it. r²SCAN at 500 eV (PAW, Γ point, dipole correction) then relaxed it for up to 12 steps, towards 0.12 eV/Å. Atoms tagged 0 stayed where the potentials put them, and those tagged 2 moved as one body. The undoped stacks' and crystalline oxides' values were calculated beforehand in the DFT code, with the same PAW files. A threshold shift is the vacuum step of a blank, which is the same stack with a layer of HfO₂, less this stack's.", "check_against_measurements": "This method missed its check: for six elements, differences between mean shifts were 0.32 V off, where 0.25 was allowed and predicting no change gives 0.44. That supports a large change's direction, and not its size. The other quantities are unchecked. No measured shift was compared for Be. No measured shift was compared for Lu.", "limits": "There is no silicon channel, gate metal or fixed charge, and the layer was put at the interface by hand. The potentials have no explicit long-range electrostatics. PET-MAD's energies favour large dipoles more than r²SCAN's do, so it probably exaggerates differences between layers. The slab's free faces can set its gap. The melt's height is fixed by an assumed volume for each oxide, which the added thickness mostly repeats.", "note": "This is one small glass. Its step scatters from glass to glass by 0.6 to 1.2 V, depending on the layer, so only the mean of many is a prediction. A state's shares are as the DFT code divides it among the atoms, and another division would give other shares.", "zero_of_the_shifts": "The blank only adds HfO₂ to HfO₂, which should shift nothing, yet its vacuum step lies 0.26 ± 0.05 V from that of the stack with no layer, for an unknown cause. So the zero of these shifts is unsure by about that much, and those from the blank were mostly more negative than the measured ones. This layer's mean shift is negative from the blank and positive from the stack with no layer, so the calculation doesn't show which way it moves a threshold.", "threshold_shift_of_all_cells_V": {"mean": -0.246, "standard_error": 0.077, "cells": 128, "mean_from_the_stack_with_no_layer": 0.019}, "r2SCAN": {"vacuum_step_hafnia_less_silica_eV": 0.05, "slab_gap_eV": 4.016, "highest_filled_state_shares": {"Si": 0.0, "O": 0.88, "Hf": 0.02, "Lu": 0.1, "Be": 0.0}, "lowest_empty_state_shares": {"Si": 0.32, "O": 0.67, "Hf": 0.0, "Lu": 0.01, "Be": 0.0}, "threshold_shift_V": -1.578, "largest_force_left_eV_per_angstrom": 0.047, "dopants": {"Be": {"effective_coordination_number": 2.86, "oxygen_bond_angstrom": 1.541, "share_of_its_oxygens_on_Si": 0.17, "share_of_its_oxygens_on_Hf": 0.83}, "Lu": {"effective_coordination_number": 5.05, "oxygen_bond_angstrom": 2.202, "share_of_its_oxygens_on_Si": 0.42, "share_of_its_oxygens_on_Hf": 0.58}}, "Si_O_Si_bridges": 44, "oxygens_on_one_Si": 8, "O_O_bonds": 0}, "structure_from_the_learned_potentials": {"cell_angstrom": [10.5, 10.5, 28.0], "elements": "Si O O O O O O O O O Si O Si O O Si Si Si O O O O Si O O O O O Si O O Si O O O Si Si O O O O O O O O Si O Si O O Si Si Si O Si Si Si Si O O Si O O Si O O O Si O O Si O O O Hf Hf Hf O O Hf Hf O O O O Hf O O O Hf O O Hf O O O Hf O O Hf Hf Hf O Hf O O O O Hf O Hf O O O Hf Hf O O O O Hf O Hf O Hf O O O O Hf O O O O O O O Hf O O O O Hf Hf O Lu O O Lu O Be O O O Be O Lu Lu Lu O O O Lu", "tags": "1011111110001011000010010010010011111100010010001011111110001100110001112112111111112222111212121212212112212222211121222121221212221121112112221111111111111111111", "positions_angstrom": [[5.967, 6.036, 13.384], [1.604, 3.578, 8.428], [8.793, 1.583, 9.652], [1.523, 2.349, 10.772], [7.316, 5.935, 12.404], [8.036, 9.55, 9.424], [6.165, 5.928, 14.954], [5.643, 4.688, 10.184], [5.435, 9.372, 10.313], [5.848, 6.997, 8.79], [1.526, 3.075, 6.894], [8.261, 9.441, 5.163], [8.376, 1.647, 11.264], [1.726, 1.472, 6.829], [9.737, 6.755, 11.686], [0.703, 6.612, 10.922], [8.939, 3.014, 5.81], [4.393, 4.19, 6.836], [9.164, 0.213, 7.286], [5.529, 4.785, 5.778], [3.805, 0.996, 10.307], [5.599, 0.946, 5.992], [9.341, 0.075, 5.669], [10.266, 9.513, 13.007], [7.541, 5.536, 7.348], [2.897, 3.779, 6.231], [3.623, 2.29, 12.649], [0.413, 10.182, 5.407], [8.28, 0.438, 8.607], [2.348, 1.456, 14.762], [4.138, 5.215, 8.069], [7.196, 8.347, 5.796], [0.853, 5.041, 10.492], [7.51, 8.313, 11.619], [0.398, 9.917, 10.234], [0.317, 10.448, 11.819], [1.352, 9.006, 9.26], [4.015, 6.387, 10.6], [1.435, 9.415, 7.647], [3.192, 10.084, 5.759], [8.231, 4.339, 5.106], [9.796, 1.21, 11.952], [5.116, 2.912, 7.532], [6.744, 0.899, 8.322], [8.156, 6.612, 9.704], [7.1, 5.345, 5.788], [7.702, 2.66, 6.833], [7.386, 6.855, 8.292], [2.906, 9.113, 9.86], [7.171, 6.848, 5.108], [1.751, 3.783, 10.035], [4.909, 5.858, 9.303], [2.76, 1.532, 11.487], [7.545, 2.746, 12.026], [4.193, 10.1, 9.563], [8.148, 6.83, 11.344], [7.019, 9.52, 10.687], [1.708, 10.411, 6.39], [7.702, 8.119, 7.325], [9.097, 1.572, 5.018], [4.423, 4.882, 11.278], [3.241, 3.995, 10.661], [4.488, 10.1, 7.988], [6.295, 1.896, 7.13], [0.856, 7.48, 9.516], [1.938, 0.242, 12.088], [5.653, 8.899, 5.813], [4.717, 10.113, 6.379], [10.487, 3.394, 6.32], [1.683, 7.19, 12.053], [3.337, 2.635, 14.35], [4.927, 4.865, 12.783], [4.836, 5.838, 22.982], [2.523, 8.562, 14.112], [2.656, 7.708, 18.909], [6.275, 9.341, 21.455], [9.209, 0.026, 14.878], [7.333, 0.476, 14.298], [1.261, 2.394, 19.229], [7.857, 0.476, 18.777], [2.595, 0.656, 18.859], [8.238, 8.567, 14.883], [3.837, 2.305, 19.133], [6.668, 3.856, 17.266], [2.394, 5.84, 22.931], [1.024, 2.34, 21.45], [10.087, 9.34, 22.982], [5.16, 0.591, 21.164], [6.615, 5.831, 19.182], [5.201, 9.325, 17.661], [4.894, 10.206, 12.974], [10.409, 7.59, 21.167], [7.963, 4.054, 18.772], [5.161, 7.589, 21.169], [4.698, 9.171, 15.761], [10.41, 4.091, 21.166], [0.016, 9.295, 17.634], [2.394, 2.341, 22.923], [6.537, 9.262, 19.338], [8.94, 4.089, 22.559], [6.278, 2.34, 21.46], [5.247, 2.366, 17.606], [10.087, 5.84, 22.982], [7.953, 7.501, 18.907], [1.591, 5.768, 19.153], [5.16, 4.089, 21.168], [2.436, 0.588, 20.968], [6.536, 2.338, 19.314], [1.025, 5.841, 21.456], [2.394, 9.344, 22.929], [3.688, 4.088, 22.556], [7.645, 2.343, 22.938], [7.688, 4.086, 20.975], [9.932, 1.845, 15.363], [2.588, 3.923, 18.798], [0.115, 5.853, 17.47], [7.688, 0.595, 20.975], [4.108, 4.237, 17.545], [7.687, 7.59, 20.974], [4.835, 9.339, 22.979], [3.688, 0.588, 22.554], [9.202, 5.866, 19.078], [6.274, 5.839, 21.458], [6.369, 0.571, 17.428], [3.689, 7.588, 22.557], [7.645, 9.343, 22.929], [0.388, 9.351, 15.556], [2.438, 4.092, 20.97], [9.028, 2.166, 18.664], [8.939, 7.589, 22.558], [10.088, 2.339, 22.979], [10.409, 0.589, 21.164], [9.401, 4.203, 17.242], [2.638, 4.062, 14.556], [4.836, 2.337, 22.982], [3.858, 0.65, 17.236], [0.703, 5.903, 15.449], [10.421, 2.376, 17.16], [7.645, 5.841, 22.931], [6.833, 7.811, 17.146], [4.261, 7.274, 17.872], [2.437, 7.59, 20.973], [1.025, 9.34, 21.454], [8.94, 0.59, 22.558], [9.299, 7.495, 17.127], [3.563, 8.54, 12.344], [9.071, 9.262, 19.115], [1.342, 7.686, 17.437], [0.649, 7.718, 14.088], [8.963, 0.032, 16.964], [8.097, 7.906, 16.208], [3.751, 9.443, 19.092], [1.177, 0.553, 17.376], [1.274, 9.377, 19.348], [1.635, 4.648, 15.494], [1.399, 3.982, 17.041], [5.58, 5.764, 17.016], [2.617, 10.132, 15.558], [5.973, 1.619, 13.186], [5.253, 7.466, 13.062], [4.858, 2.457, 14.939], [7.237, 0.414, 11.448], [6.16, 9.085, 14.287]]}, "structure_after_r2SCAN": {"cell_angstrom": [10.5, 10.5, 28.0], "elements": "Si O O O O O O O O O Si O Si O O Si Si Si O O O O Si O O O O O Si O O Si O O O Si Si O O O O O O O O Si O Si O O Si Si Si O Si Si Si Si O O Si O O Si O O O Si O O Si O O O Hf Hf Hf O O Hf Hf O O O O Hf O O O Hf O O Hf O O O Hf O O Hf Hf Hf O Hf O O O O Hf O Hf O O O Hf Hf O O O O Hf O Hf O Hf O O O O Hf O O O O O O O Hf O O O O Hf Hf O Lu O O Lu O Be O O O Be O Lu Lu Lu O O O Lu", "tags": "1011111110001011000010010010010011111100010010001011111110001100110001112112111111112222111212121212212112212222211121222121221212221121112112221111111111111111111", "positions_angstrom": [[6.215, 5.655, 13.252], [1.604, 3.578, 8.428], [8.845, 1.553, 9.649], [1.621, 2.215, 10.765], [7.507, 5.705, 12.21], [8.078, 9.519, 9.388], [6.527, 5.447, 14.779], [5.774, 4.55, 10.008], [5.514, 9.234, 10.248], [5.848, 6.997, 8.79], [1.526, 3.075, 6.894], [8.261, 9.441, 5.163], [8.492, 1.527, 11.273], [1.726, 1.472, 6.829], [9.863, 6.671, 11.563], [0.81, 6.482, 10.798], [8.939, 3.014, 5.81], [4.393, 4.19, 6.836], [9.164, 0.213, 7.286], [5.529, 4.785, 5.778], [3.858, 0.851, 10.263], [5.599, 0.946, 5.992], [9.341, 0.075, 5.669], [10.411, 9.237, 12.888], [7.541, 5.536, 7.348], [2.897, 3.779, 6.231], [3.808, 2.019, 12.593], [0.413, 10.182, 5.407], [8.28, 0.438, 8.607], [2.537, 1.177, 14.711], [4.138, 5.215, 8.069], [7.196, 8.347, 5.796], [0.958, 4.89, 10.511], [7.591, 8.201, 11.586], [0.475, 9.745, 10.182], [0.424, 10.246, 11.761], [1.427, 8.868, 9.203], [4.166, 6.187, 10.662], [1.435, 9.415, 7.647], [3.192, 10.084, 5.759], [8.231, 4.339, 5.106], [9.892, 0.994, 11.912], [5.116, 2.912, 7.532], [6.744, 0.899, 8.322], [8.233, 6.595, 9.63], [7.1, 5.345, 5.788], [7.702, 2.66, 6.833], [7.386, 6.855, 8.292], [2.989, 8.929, 9.786], [7.171, 6.848, 5.108], [1.851, 3.646, 10.032], [4.985, 5.786, 9.285], [2.847, 1.353, 11.461], [7.691, 2.595, 12.1], [4.247, 9.961, 9.55], [8.277, 6.74, 11.264], [7.08, 9.418, 10.662], [1.708, 10.411, 6.39], [7.702, 8.119, 7.325], [9.097, 1.572, 5.018], [4.614, 4.614, 11.18], [3.384, 3.799, 10.569], [4.488, 10.1, 7.988], [6.295, 1.896, 7.13], [0.951, 7.32, 9.374], [2.019, 0.079, 12.046], [5.653, 8.899, 5.813], [4.717, 10.113, 6.379], [10.487, 3.394, 6.32], [1.82, 7.046, 11.886], [3.539, 2.33, 14.28], [5.199, 4.472, 12.642], [5.17, 5.336, 22.735], [2.744, 8.172, 13.969], [2.941, 7.224, 18.665], [6.609, 8.839, 21.208], [9.432, -0.377, 14.716], [7.55, 0.109, 14.182], [1.571, 1.926, 18.972], [8.145, -0.005, 18.541], [2.896, 0.176, 18.63], [8.51, 8.11, 14.641], [4.137, 1.826, 18.899], [6.97, 3.355, 17.018], [2.729, 5.338, 22.683], [1.359, 1.838, 21.203], [10.421, 8.838, 22.734], [5.494, 0.089, 20.917], [6.923, 5.335, 18.924], [5.485, 8.833, 17.444], [5.096, 9.87, 12.878], [10.743, 7.088, 20.92], [8.264, 3.548, 18.524], [5.496, 7.087, 20.921], [4.941, 8.718, 15.557], [10.745, 3.589, 20.919], [0.298, 8.82, 17.428], [2.729, 1.838, 22.676], [6.844, 8.763, 19.092], [9.275, 3.586, 22.312], [6.612, 1.838, 21.213], [5.527, 1.886, 17.368], [10.421, 5.337, 22.734], [8.251, 7.03, 18.664], [1.884, 5.294, 18.932], [5.495, 3.586, 20.92], [2.77, 0.085, 20.721], [6.863, 1.848, 19.068], [1.36, 5.338, 21.208], [2.729, 8.841, 22.681], [4.023, 3.585, 22.309], [7.98, 1.84, 22.69], [8.023, 3.583, 20.728], [10.184, 1.398, 15.19], [2.893, 3.455, 18.574], [0.385, 5.391, 17.267], [8.022, 0.093, 20.728], [4.408, 3.779, 17.342], [8.022, 7.087, 20.727], [5.17, 8.837, 22.732], [4.023, 0.086, 22.306], [9.506, 5.4, 18.85], [6.609, 5.336, 21.21], [6.641, 0.088, 17.204], [4.024, 7.086, 22.31], [7.979, 8.841, 22.681], [0.645, 8.964, 15.363], [2.773, 3.589, 20.722], [9.346, 1.67, 18.416], [9.274, 7.087, 22.31], [10.423, 1.836, 22.732], [10.743, 0.087, 20.916], [9.698, 3.728, 17.024], [2.923, 3.798, 14.374], [5.17, 1.835, 22.735], [4.135, 0.182, 17.013], [0.908, 5.489, 15.225], [10.756, 1.934, 16.955], [7.98, 5.339, 22.683], [7.109, 7.347, 16.897], [4.556, 6.786, 17.66], [2.772, 7.087, 20.726], [1.36, 8.838, 21.207], [9.275, 0.087, 22.311], [9.572, 7.027, 16.884], [3.79, 8.165, 12.228], [9.38, 8.767, 18.917], [1.622, 7.214, 17.194], [0.837, 7.353, 13.954], [9.199, -0.492, 16.769], [8.371, 7.43, 15.964], [4.046, 8.958, 18.856], [1.453, 0.081, 17.168], [1.583, 8.888, 19.106], [1.871, 4.287, 15.307], [1.696, 3.568, 16.804], [5.889, 5.28, 16.837], [2.878, 9.767, 15.37], [6.168, 1.315, 13.178], [5.439, 7.059, 13.002], [5.041, 2.096, 14.917], [7.306, 0.321, 11.392], [6.425, 8.708, 14.119]]}, "run_times": ["melt and quench of 2 cells with the learned potential PET-MAD, 64 runs (163 atoms): 2,660 to 5,688 s each on 4 vCPUs (AMD EPYC, Intel Xeon).", "r²SCAN relaxation, 128 runs (163 atoms): 134 to 571 s each on 16 vCPUs (AMD EPYC, Intel Xeon).", "HSE06 single point, 4 runs (163 atoms): 427 to 854 s each on 16 vCPUs (AMD EPYC, Intel Xeon)."]}